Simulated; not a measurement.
{"formula": "Sc4Sn2N", "space_group": "I4/mmm", "property": "magnetic moments under pressure", "method": {"name": "r²SCAN, from cells of slightly less and more volume with the shape and atoms relaxed, at 0 K", "program": "dft", "known_error": "In our tests of r²SCAN on three strongly magnetic metals, the net moment's fall with pressure was within 12% of the measured one in two of them, but three times too small in YFe₂, and in 29 crystals whose d ln m/d ln V was 1 or more, another meta-GGA found no magnetic order in half, and typically differed by a factor of two in the rest."}, "notes": ["The values leave out spin–orbit coupling."], "caution": "The crystal's structure or ground state is in some doubt; see the notes after the results.", "structure": {"cell": {"a": 4.373, "c": 14.956}, "sites": [["Sc", "4c", 0, 0.5, 0], ["Sc", "4e", 0, 0, 0.1541], ["Sn", "4e", 0, 0, 0.3551], ["N", "2a", 0, 0, 0]], "relaxed_in": "r²SCAN", "starting_structure": "a calculated one from the Alexandria database"}, "values": {"log_moment_slope_with_log_volume": 1.5, "hydrostatic_bulk_modulus_GPa": 88.9}, "ground_state": {"method": "r²SCAN", "program": "dft", "energy_above_hull_meV_per_atom": 5, "magnetic_order": "ferromagnetic", "kind_of_order_is_decided_in_this_method": false}, "notes_on_the_results": {"notes": ["With 2% less and more volume (steps of 0.02 in ln V), and the shape and atoms relaxed, in the same magnetic order, the pressure changes by +1.86 and −1.70 GPa, which is a bulk modulus of 88.9 GPa. Each 1% of volume changes a by 0.33% and c by 0.34%.", "The integral of the spin density's size, which is 0.10 μB per atom, changes by −3.08% when squeezed and by +2.93% when stretched, so d ln m/d ln V is 1.50. The net moment changes by −0.014 and +0.013 μB per formula unit.", "The remaining notes are on the crystal's structure and ground state.", "The magnetic order is undecided, since the lowest states are too close to rank with confidence. DFT often gives a metal weak moments that the real one lacks, so this one's may not be real."]}, "run_times": {"this_property": ["r²SCAN relaxation in a fixed cell, 7 runs (7 atoms, 800 k-points, spin-polarised): from 17 s (2 steps) to 28 s (4 steps) on 16 vCPUs (AMD EPYC), summing to 2.7 min."]}}